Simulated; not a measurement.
{"subject": "Diffusion of one Pt adatom on monolayer WSe₂ under 3% of biaxial tension", "series": ["Adatoms on monolayer WSe₂ under 3% of biaxial tension, in which the adatom changes", "Pt adatoms on monolayer WSe₂, under strain, in which the biaxial strain changes"], "substrate": "The cell has W₁₆Se₃₂ and one adatom, in 13.59 × 13.59 Å at 60°, and is 18.8 Å high. The sheet is free-standing, with no atom held, and its unstrained r²SCAN+rVV10 lattice constant is 3.299 Å. The clean slab was relaxed in each semilocal method, also from one random shake, which found nothing lower by over 0.02 eV.", "method": {"r²SCAN+rVV10": "Plane-wave PAW in the DFT code, with a cutoff of 570 eV (the middle of a smooth one), 2 × 2 k-points centred on Γ, Gaussian smearing of 0.01 eV extrapolated to zero, and a dipole correction. Spin is collinear, with a free moment. Each site and saddle is converged to 0.03 eV/Å on DFT's own forces, and each saddle's DFT curvature along its path is negative or nearly zero, unless a doubt says otherwise. Forces had an SCF tolerance of 1e-6 eV an atom, which is looser than the default. Each energy had the default, and the program's search for lower electronic states.", "rev-vdW-DF2": "Converged in the same way at its own lattice constant (+0.2%), with a cutoff of 420 eV. Its points began at r²SCAN+rVV10's, and it had no search of its own for other sites or paths.", "PBEsol": "Converged in the same way at its own lattice constant (-0.9%), with a cutoff of 420 eV. Its points began at r²SCAN+rVV10's, and it had no search of its own for other sites or paths.", "HSE06+D3(BJ)": "Single points on r²SCAN+rVV10's structures, at 420 eV, with the search for lower electronic states. D3 has its published weights, under which its coefficients can jump along a path, so the barriers are HSE06's without it. Only each route's highest saddle was repeated.", "search": "The learned potential PET-MAD-S v1.6.0, corrected to this case's 17 r²SCAN+rVV10 points, proposed the structures. From 7 unlike places it found 3 sites and traced 3 paths between sites. Exchange with the surface's atoms isn't covered. Every energy here is DFT's, but which sites a saddle joins, and the stability of each point in other directions, rest on that corrected potential.", "left_out": "The energies have no zero-point or thermal part, and no spin–orbit coupling. The cell is neutral, and the surface has no defects but those named."}, "known_errors": ["Against 87 measured barriers on flat faces, mostly of metals, r²SCAN+rVV10's median error is 26% (0.08 eV), more often too high than too low, which misses our mark of 20%. Between cases that share an adatom or a substrate and differ by over 0.1 eV, it has the right order in 169 of 186 pairs, with a mean error of 47% of the mean difference. The measurements have errors too, and those of different laboratories sometimes differ severalfold. Only 9 of them aren't on metals (Ge(001), Si(001), TiO2(110), graphene), and there the median error is 31% (0.09 eV), or 26% in PBEsol.", "Against 26 measured adsorption energies of metal atoms, nearly all on metals, r²SCAN+rVV10's median error is 26% (0.53 eV; always guessing the measured median gives 15%), and it binds too strongly in 21. That misses our mark of 10%.", "A harder search from other starts, begun on another potential, was made for 10 random cases of this sort. It changed 1 of 8 barriers by over 0.03 eV (+0.03 eV), and 1 more had a value in only one of the searches. Rearranged structures are only met by chance, and it met one over 0.1 eV below the usual search's lowest in none of those cases. In one its lowest site was 0.4 eV (15%) higher.", "In 5 random cases on sheets, a wider cell changed barriers by a mean of 0.01 eV (2% of their mean size) and at most 0.02 eV, and adsorption energies by a mean of 0.03 eV (1% of their mean size) and at most 0.08 eV. In 1 case the larger cell gave no barrier."], "meanings": "An adsorption energy is from the clean slab and the free atom, and is negative where the atom binds. A barrier for hopping is the highest saddle on the lowest route that was found from the adatom's lowest site to a copy of it, less that site's energy. A structure counts as rearranged, and not as a site, if an atom of the slab has left its place, or if the adatom lies over 2 Å below where it would touch the slab from above (by covalent radii).", "energies_eV": {"barrier for hopping, in the easiest direction": {"r²SCAN+rVV10": 0.78, "rev-vdW-DF2": 0.688, "PBEsol": 0.809, "HSE06": 0.735}, "adsorption energy": {"r²SCAN+rVV10": -2.947, "rev-vdW-DF2": -2.941, "PBEsol": -3.444, "HSE06+D3(BJ)": -2.93}}, "agreement_between_methods": ["The barrier for hopping spans 0.121 eV among these 4 methods, or 16% of their mean size.", "The adsorption energy spans 0.514 eV among these 4 methods, or 17% of their mean size.", "They agree on the sign of each energy that more than one of them gives."], "rates_per_second": {"about": "At 25, 100, 250 and 400 °C, for crossing one copy of that saddle from the site that its barrier counts from, by transition-state theory with no tunnelling or recrossing. Every method takes r²SCAN+rVV10's prefactors, which treat the adatom alone, on a held slab, as a quantum harmonic oscillator. The prefactors haven't been checked against measurements, and an error of 0.1 eV in a barrier changes a rate 49-fold at 25 °C and 5.6-fold at 400 °C.", "hopping, in the easiest direction": {"prefactor": "4.5e12, 4.4e12, 4.4e12, 4.4e12 (from vibrations of 2.8, 2.8 and 3.8 THz at the site, and 2.1 and 3.2 THz across the saddle)", "r²SCAN+rVV10": "2.9e-1, 1.3e2, 1.3e5, 6.4e6", "rev-vdW-DF2": "1.0e1, 2.3e3, 1.0e6, 3.1e7", "PBEsol": "9.4e-2, 5.3e1, 7.1e4, 3.9e6", "HSE06": "1.7e0, 5.2e2, 3.7e5, 1.4e7", "fastest_over_slowest": "1.1e2, 43, 15, 8.1"}}, "routes_in_r²SCAN+rVV10": {"barrier for hopping, in the easiest direction": "Routes of this height span the whole plane. On the corrected potential one of them has 2 moves, of 2.0 and 2.0 Å, and advances by (3.4, 0.0) Å."}, "sites_and_saddles_in_r²SCAN+rVV10": {"lowest site": {"place": "the site above W", "nearest_neighbours_A": "3 Se at 2.41, 1 W at 2.70", "height_over_the_clean_slab's_outermost_atom_A": 1.17, "most_displaced_atom_of_the_slab": "Se, by 0.21 Å", "adatom's_Bader_charge_e": -0.17, "adatom's_Hirshfeld_moment_muB": 0.0, "highest_filled_and_lowest_empty_level_at_the_sampled_k_points_from_the_vacuum_eV": {"r²SCAN+rVV10": [-5.22, -3.79], "HSE06+D3(BJ)": [-5.4, -3.59]}, "atoms_around_the_adatom_A": "Pt 0.00 0.00 0.00; Se -1.86 1.08 -1.09; Se 0.00 -2.15 -1.09; Se 1.86 1.08 -1.09; W 0.00 0.00 -2.70; Se -3.41 -1.97 -1.16; Se 0.00 3.94 -1.16; Se 3.41 -1.97 -1.17"}, "saddle of the hop": {"energy_over_the_lowest_site_eV": 0.78, "place": "0.3 Å from a hexagon's centre", "nearest_neighbours_A": "1 Se at 2.40, 1 Se at 2.41, 1 Se at 2.72", "height_over_the_clean_slab's_outermost_atom_A": 1.57, "most_displaced_atom_of_the_slab": "W, by 0.04 Å", "adatom's_Bader_charge_e": -0.09, "adatom's_Hirshfeld_moment_muB": 0.0, "highest_filled_and_lowest_empty_level_at_the_sampled_k_points_from_the_vacuum_eV": {"r²SCAN+rVV10": [-5.22, -4.13], "HSE06+D3(BJ)": [-5.46, -3.82]}, "adatom's_rough_share_of_the_motion_along_the_path": 0.94, "atoms_around_the_adatom_A": "Pt 0.00 0.00 0.00; Se -0.28 1.81 -1.55; Se 1.43 -1.15 -1.56; Se -1.94 -1.12 -1.54; W 1.45 0.83 -3.20; W -1.97 0.83 -3.20; W -0.26 -2.12 -3.20; Se 3.13 1.81 -1.56"}, "other site 1": {"energy_over_the_lowest_site_eV": 0.764, "place": "a hexagon's centre", "nearest_neighbours_A": "1 Se at 2.46, 2 Se at 2.47", "height_over_the_clean_slab's_outermost_atom_A": 1.51, "most_displaced_atom_of_the_slab": "W, by 0.04 Å", "adatom's_Bader_charge_e": -0.08, "adatom's_Hirshfeld_moment_muB": 0.0, "highest_filled_and_lowest_empty_level_at_the_sampled_k_points_from_the_vacuum_eV": {"r²SCAN+rVV10": [-5.27, -4.15]}, "atoms_around_the_adatom_A": "Pt 0.00 0.00 0.00; Se 0.00 1.96 -1.49; Se 1.70 -0.99 -1.49; Se -1.70 -0.98 -1.49; W 1.70 0.98 -3.14; W -1.71 0.98 -3.14; W 0.00 -1.97 -3.14"}}, "clean_surface": {"band_edges_on_a_Γ_centred_3x3_mesh_from_the_vacuum_eV": {"r²SCAN+rVV10": [-5.46, -4.14], "HSE06+D3(BJ)": [-5.61, -3.97]}, "the_same_at_the_k_points_of_the_adatom's_runs,_which_can_miss_the_edges": {"r²SCAN+rVV10": [-5.46, -3.9], "HSE06+D3(BJ)": [-5.64, -3.7]}}, "free_atom": {"moment_muB": {"r²SCAN+rVV10": 2.0, "rev-vdW-DF2": 2.0, "PBEsol": 2.0, "HSE06+D3(BJ)": 2.0}, "has_fractional_occupations_in": ["rev-vdW-DF2", "PBEsol"]}, "run_times": ["r²SCAN+rVV10 scan of a sheet's lattice constant in the DFT code (3 atoms): 15 s on 8 vCPUs (AMD EPYC).", "r²SCAN+rVV10 relaxation of a clean slab (48 atoms): 186 s on 16 vCPUs (AMD EPYC).", "search for sites and paths on the learned potential PET-MAD-S v1.6.0 (49 atoms): 115 s on 8 vCPUs (AMD EPYC).", "r²SCAN+rVV10 single points that steer the search in the DFT code, 6 runs (49 atoms): 13 to 36 s each on one H100.", "search for sites and paths on the learned potential PET-MAD-S v1.6.0, corrected to the DFT points so far, 3 runs (49 atoms): 173 to 204 s each on 8 vCPUs (AMD EPYC).", "r²SCAN+rVV10 points that settle a minimum, and its search for lower states, in the DFT code, 2 runs (49 atoms): 39 to 66 s each on one H100.", "r²SCAN+rVV10 points that settle a saddle, and its search for lower states, in the DFT code (49 atoms): 42 s on one H100.", "r²SCAN+rVV10 single point of a clean slab, with the search for lower states, in the DFT code (48 atoms): 37 s on one H100.", "r²SCAN+rVV10 states of a free atom in the DFT code (1 atoms): 323 s on 8 vCPUs (AMD EPYC).", "r²SCAN+rVV10 single point of a clean slab, for its band edges, in the DFT code (48 atoms): 9 s on one H200.", "r²SCAN+rVV10 single points for the adatom's vibrations in the DFT code, 2 runs (49 atoms): 19 s each on one H100.", "rev-vdW-DF2 scan of a sheet's lattice constant in the DFT code (3 atoms): 22 s on 8 vCPUs (AMD EPYC).", "rev-vdW-DF2 relaxation of a clean slab, 2 runs (48 atoms): 13 to 69 s each on 16 vCPUs (AMD EPYC).", "rev-vdW-DF2 single point of a clean slab, with the search for lower states, in the DFT code (48 atoms): 51 s on 16 vCPUs (AMD EPYC).", "rev-vdW-DF2 states of a free atom in the DFT code (1 atoms): 41 s on 8 vCPUs (AMD EPYC).", "rev-vdW-DF2 points that settle a minimum, and its search for lower states, in the DFT code (49 atoms): 23 s on one H100.", "rev-vdW-DF2 points that settle a saddle, and its search for lower states, in the DFT code (49 atoms): 36 s on one H100.", "PBEsol scan of a sheet's lattice constant in the DFT code (3 atoms): 18 s on 8 vCPUs (AMD EPYC).", "PBEsol relaxation of a clean slab, 2 runs (48 atoms): 8 to 54 s each on 16 vCPUs (AMD EPYC).", "PBEsol single point of a clean slab, with the search for lower states, in the DFT code (48 atoms): 47 s on 16 vCPUs (AMD EPYC).", "PBEsol states of a free atom in the DFT code (1 atoms): 16 s on 8 vCPUs (AMD EPYC).", "PBEsol points that settle a minimum, and its search for lower states, in the DFT code (49 atoms): 22 s on one H100.", "PBEsol points that settle a saddle, and its search for lower states, in the DFT code (49 atoms): 35 s on one H100.", "HSE06+D3(BJ) single point of a clean slab, with the search for lower states, in the DFT code (48 atoms): 40 s on one H200.", "HSE06+D3(BJ) states of a free atom in the DFT code (1 atoms): 63 s on 8 vCPUs (AMD EPYC).", "HSE06+D3(BJ) single point of a clean slab, for its band edges, in the DFT code (48 atoms): 11 s on one H200.", "HSE06+D3(BJ) single points, with the search for lower states, in the DFT code (49 atoms): 57 s on one H100."]}